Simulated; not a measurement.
{"formula": "Ni2RhAu", "space_group": "P4/mmm", "property": "Mössbauer parameters", "of": {"nucleus": "197Au"}, "method": {"name": "r²SCAN", "program": "dft", "known_error": "Those of linear gold(I) were 11 to 38% too small, and those of square-planar gold(III) up to 1.9 mm/s off, most of all where the measured one is near zero. These runs use the DFT code's usual PAW data, as the ground state did."}, "notes": ["The hyperfine field rests on the calculated magnetic order, leaves out its orbital and dipolar parts, which can be as large, and isn't given as a value. It has hardly been tested at this nucleus, and may be several times off.", "Spin–orbit coupling is left out, which can move the gradients at and beside Au. In our tests it moved some heavy elements' by next to nothing, and Bi's in Bi₂Se₃ by over half.", "The gradients are those of the magnetic state, whose order, uneven filling of the orbitals or slight distortion can give a site a gradient or an asymmetry that the structure's symmetry forbids.", "The remaining notes are on the crystal's structure and ground state.", "The magnetic orders were compared without spin–orbit coupling, which is strong on Rh, and can change which is lowest.", "r²SCAN can give a metal moments that are too large, or that the real one lacks, and can choose the wrong order."], "caution": "The crystal's structure or ground state is in some doubt; see the notes after the results.", "values": {"sites": {"Au": {"isomer_shift_mm_per_s": null, "quadrupole_splitting_mm_per_s": 0.99, "Vzz_1e21_V_per_m2": 9.31, "asymmetry": 0, "Vzz_axis": "along c", "contact_hyperfine_field_T": null}}}, "structure": {"cell": {"a": 2.711, "c": 7.216}, "sites": [["Ni", "2g", 0, 0, 0.2349], ["Rh", "1c", 0.5, 0.5, 0], ["Au", "1d", 0.5, 0.5, 0.5]], "relaxed_in": "r²SCAN", "starting_structure": "a calculated one from the Alexandria database"}, "ground_state": {"method": "r²SCAN", "program": "dft", "energy_above_hull_meV_per_atom": 74, "magnetic_order": "ferromagnetic", "kind_of_order_is_decided_in_this_method": false}, "notes_on_the_results": {"notes": ["The parameters are for atoms at rest. Velocities are for the γ ray of 77.3 keV. The splitting has the sign of eQVzz, for the ground level's tabulated quadrupole moment Q of +547 mb (Stone, IAEA, INDC(NDS)-0833, 2021).", "At Au the isomer shift comes out as +1.76 mm/s.", "At Au the calculation gives a contact hyperfine field of −51.4 T, counted as positive along the crystal's net spin moment.", "By Löwdin's projections in the DFT code, Au's d orbitals hold 9.71 electrons, and dxy + dx²−y² − (dxz + dyz)/2 − dz² is 0.00, with z along the axis of Vzz. These counts move charge from anions to cations, so they compare only between sites with like neighbours, and to about 0.03 electron. A positive imbalance makes Vzz more positive, but uneven p orbitals, which aren't counted, often outweigh it.", "The isomer shift is against a source in Pt, from the density at the nucleus by a straight line that is fitted to the measured shifts of 12 sites. It misses those by nearly a fifth of their range, so the shift isn't given as a value.", "The remaining notes are on the crystal's structure and ground state.", "The magnetic order is undecided, since the lowest states are too close to rank with confidence."]}, "run_times": {"this_property": ["r²SCAN single point with electric field gradients (4 atoms, 18,502 k-points, spin-polarised): 89 s on 16 vCPUs (Intel Xeon).", "r²SCAN single point with electric field gradients on a coarser k-mesh as a check (4 atoms, 7,056 k-points, spin-polarised): 3.4 min on 4 vCPUs (Intel Xeon).", "r²SCAN single point (4 atoms, 3,888 k-points, spin-polarised): 97 s on 4 vCPUs (AMD EPYC).", "Together these used 44 vCPU-minutes."]}}